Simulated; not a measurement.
{"formula": "Pd7Se2", "space_group": "P2_1/c", "property": "dilute substitutional solute", "of": {"solute": "Cu"}, "method": {"name": "r²SCAN supercell, relaxed in a fixed cell and corrected for its strain", "program": "dft", "known_error": "In pure non-magnetic metals, plain r²SCAN missed 22 measured heats of solution by 0.13 eV on average and up to 0.5, 32 changes of volume by 0.6 Å³ and up to 3.8, with transition metals' the worst, and 18 bindings with a vacancy by 0.07 eV and up to 0.2, and all three heats at saturation were 0.3 to 0.7 eV too high; no compound was checked."}, "notes": ["One atom of Cu took the place of one of Pd or Se in a supercell of 72 atoms that repeats every 10.7 Å, and the atoms were relaxed in the fixed cell. Each of five unlike sites was calculated.", "An element's sites are numbered in the order in which the structure lists them."], "values": {"replaces": "Pd", "site": ["Pd", "4e", 0.2955, 0.0816, 0.5738], "heat_of_solution_from_its_element_eV": 0.21, "chemical_potential_of_the_replaced_atom_for_that_heat_from_its_element_eV": -0.02, "heat_of_solution_at_saturation_eV": 0.44, "change_of_volume_Å3_per_solute_atom": -2.1}, "structure": {"cell": {"a": 5.596, "b": 5.372, "c": 9.485, "beta": 93.62}, "sites": [["Pd", "2a", 0, 0, 0], ["Pd", "4e", 0.0708, 0.1547, 0.2926], ["Pd", "4e", 0.2955, 0.0816, 0.5738], ["Pd", "4e", 0.4696, 0.5985, 0.6498], ["Se", "4e", 0.2733, 0.7281, 0.8787]], "relaxed_in": "r²SCAN", "starting_structure": "a measured one from the Crystallography Open Database"}, "ground_state": {"method": "r²SCAN", "program": "dft", "energy_above_hull_meV_per_atom": 17, "magnetic_order": "none"}, "notes_on_the_results": {"notes": ["Its heat of solution on Pd3 is 0.21 eV, counted from fcc Cu (space group Fm-3m). That is for the growth of the host that favours the solute most, with a chemical potential, counted from the element at 0 K, of −0.02 eV for Pd, in equilibrium with solid Pd₇Se₄ from the Materials Project and solid Pd₄Se from the Materials Project. The heat would be 0.24 eV on Pd2, 0.25 eV on Pd1, 0.33 eV on Se and 0.41 eV on Pd4, in the growth that favours each. At saturation the heat on Pd3 is 0.44 eV, with chemical potentials, counted from the elements at 0 K, of −0.23 eV for Cu and −0.02 eV for Pd, in equilibrium with solid Pd₇Se₄ from the Materials Project, solid Pd₄Se from the Materials Project and solid PdCu from the Materials Project. The higher the heat at saturation, the less dissolves.", "With the Cu on Pd3, relaxing moves the nearest atoms: 2 Se by between 0.07 Å inwards and 0.08 Å outwards; 7 Pd by 0.01 to 0.16 Å inwards. The Cu ends 0.16 Å off the site, and as nearest neighbours has 2 Se at 2.51 to 2.62 Å and 9 Pd at 2.69 to 2.95 Å. By the cell's stress and the host's bulk modulus, each atom of Cu would shrink the crystal by 2.1 Å³, or 13% of a mean atom's volume. The Cu has next to no moment.", "On Pd2 the Cu would change the volume by −2.4 Å³, and has 2 Se at 2.51 to 2.58 Å and 9 Pd at 2.69 to 2.93 Å. On Pd1 it would change the volume by −2.9 Å³, and has 2 Se at 2.45 Å and 8 Pd at 2.67 to 2.86 Å. On Se it would change the volume by −5.2 Å³, and has 8 Pd at 2.50 to 2.72 Å. On Pd4 it would change the volume by −1.3 Å³, and has 3 Se at 2.46 to 3.03 Å and 6 Pd at 2.75 to 3.00 Å.", "No site between the atoms was calculated. Each cell was relaxed again after the Cu had been pushed 0.3 Å off its place, so that no symmetry could hold it. That gained no more than 0.02 eV. A lower form may still have been missed. Zero-point motion and the entropy of vibrations are left out."]}, "run_times": {"this_property": ["Choice of a supercell: 2 s on 16 vCPUs (AMD EPYC).", "r²SCAN single point (18 atoms, 576 k-points): 45 s on 16 vCPUs (AMD EPYC).", "r²SCAN single point, 12 runs: from 39 s (18 atoms, 576 k-points) to 8.5 min (72 atoms, 144 k-points) on 16 vCPUs (AMD EPYC), summing to 53 min.", "r²SCAN relaxation in a fixed cell, 15 runs (72 atoms, 18 k-points): from 59 s (4 steps) to 3.0 min (5 steps) on 16 vCPUs (AMD EPYC), summing to 35 min.", "Together these used 24 vCPU-hours.", "Its runs, timed or not, include those on the perfect crystal, but not any shared ones behind its elements' energies and its competing phases."]}}